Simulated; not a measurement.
{"formula": "KNpVO6", "space_group": "C2", "property": "refractive index and optical absorption", "method": {"name": "r²SCAN by independent particles, moved to HSE06's gap, without excitons, local fields, phonons or spin–orbit coupling", "program": "dft", "known_error": "We have no test on magnets, and in our tests on 54 other crystals with direct gaps over 1.2 eV, it missed the refractive index measured below the gap by 3% on average."}, "notes": ["Spin–orbit coupling, which is left out, splits a partly filled f shell, and may change the gap and this spectrum markedly.", "The onsets share the error of HSE06's gap. We have no test on such magnets, and in our tests on four magnetic dioxides of actinides HSE06 missed the measured gap by 0.3 eV on average.", "The remaining notes are on the crystal's structure and ground state.", "A partly filled 5f shell has several states in r²SCAN, and a calculation can end in one that is up to 0.1 eV per atom above the lowest, with another gap and another ranking of the magnetic orders.", "The ground state's moments on neptunium are the spins alone, without the orbital moments that spin–orbit coupling brings. The real moments on neptunium, and their order, may be quite different, or they may vanish.", "r²SCAN puts the filled 5f levels of neptunium too high and the empty ones too low, so the real gap may be much wider than r²SCAN's, as it was by 1.5 to 2 eV in our tests of three dioxides.", "With spin–orbit coupling a gap in r²SCAN is usually too narrow, so it needn't be nearer the real one than the gap without.", "r²SCAN can choose the wrong magnetic order, or give one to a crystal that really has none."], "caution": "Some of these results are doubtful; see the notes after them.", "structure": {"cell": {"a": 4.969, "b": 11.104, "c": 5.715, "beta": 96.64}, "sites": [["K", "2a", 0, 0, 0], ["Np", "2b", 0, 0.6973, 0.5], ["V", "2b", 0, 0.4177, 0.5], ["O", "4c", 0.1407, 0.5204, 0.3301], ["O", "4c", 0.2396, 0.8389, 0.3402], ["O", "4c", 0.2389, 0.1969, 0.2592]], "relaxed_in": "r²SCAN", "starting_structure": "a calculated one from the Alexandria database"}, "values": {"refractive_index_at_long_wavelengths": 1.8, "electronic_permittivity": 3.26, "refractive_index_at_589_nm": 1.84, "refractive_index_at_589_nm_by_polarisation": {"at 26° from c": 1.71, "at 33° from a": 1.9, "along b": 1.91}, "birefringence_at_long_wavelengths": 0.184, "birefringence_at_589_nm": 0.199, "abbe_number": 33, "onset_of_direct_absorption_at_1_per_μm_eV": 4.93, "onset_above_band_gap_eV": 1.29, "onset_of_direct_absorption_at_10_per_μm_eV": 5.29, "direct_absorption_at_589_nm_per_μm": 0, "efficiency_of_an_ideal_solar_cell_0.5_μm_thick_by_direct_absorption_percent": 0.1}, "ground_state": {"method": "r²SCAN", "program": "dft", "energy_above_hull_meV_per_atom": 7, "magnetic_order": "ferromagnetic", "kind_of_order_is_decided_in_this_method": false}, "notes_on_the_results": {"notes": ["Every transition is moved up by 2.39 eV, which makes the least direct gap 3.64 eV, as in HSE06. That is also its band gap.", "The transition across r²SCAN's least direct gap, at Γ, is forbidden or nearly so: its Kane energy 2|p|²/m is under 0.01 eV. No transition at that point up to 3.0 eV higher has a mean Kane energy of 1 eV.", "Direct absorption that is under 1 per μm, but can still matter in a thick piece, begins at the least direct gap of 3.64 eV.", "Some polarisation reaches 1 per μm at 4.91 eV, and at 5.20 eV all of them do, a spread of 0.29 eV. The first polarisation lies at 8° from a and the last at 23° from c, 81° apart.", "Up to 11 eV, the mean ε₂, smoothed by 0.1 eV, has 5 peaks, of which the lowest in energy and the most prominent are 3.4 at 5.6 eV, 3.1 at 6.9 eV, 3.5 at 9.2 eV and 3.4 at 10.5 eV.", "The shift exceeds the gap that it corrects, so the strength of the absorption near the edge is uncertain. Where that absorption is strong, the index is uncertain too, even at long wavelengths. In a magnet one shift for all transitions is crude, and those within an ion's own shell, which colour many such crystals, are missing. With Np, spin–orbit coupling could lower the edge by anything from almost nothing to about 1.2 eV, and no value from this spectrum is corrected for that. If p, d or f levels of Np form a band edge, spin–orbit coupling mixes them, which can brighten a weak or forbidden transition, though not one that parity forbids, and can shrink the spread between polarisations. r²SCAN misplaces the f levels of Np, so the transitions from or to them are unreliable.", "The remaining notes are on the crystal's structure and ground state.", "The magnetic order is undecided, since the lowest states are too close to rank with confidence.", "The gap depends on the order: in r²SCAN and on the same k-points, another state, with opposed spins and no net moment, has a gap that is 0.10 eV wider."]}, "run_times": {"this_property": ["HSE06 single point with band energies, 2 runs (9 atoms, 45 k-points, bands at 5 k-points, spin-polarised): 73 to 95 s each on 16 vCPUs (AMD EPYC).", "PBEsol+U single point, 2 runs (9 atoms, 3×3×3 k-mesh, spin-polarised): 29 to 37 s each on 4 vCPUs (Intel Xeon).", "PBEsol+U search for the lowest filling of the orbitals (9 atoms, 3×3×3 k-mesh, spin-polarised, light settings): 2.8 min on 4 vCPUs (Intel Xeon).", "r²SCAN single point with independent-particle optics, 2 runs (9 atoms, 240 k-points, spin-polarised): 63 s (1 k-point for the optics, 30 empty bands) and 2.2 min (49 empty bands, k·p interpolation between the k-points) on 16 vCPUs.", "Together these used 1.9 vCPU-hours."]}}